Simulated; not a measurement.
{"material": "amorphous AlNdO₃ on 4H-SiC", "family": "amorphous insulators on GaN and silicon carbide", "design": {"channel": "4H-SiC", "host": "Al", "guest": "Nd", "share": 0.5, "nitrogen": 0}, "what": "one periodic stack of amorphous AlNdO₃ and 4H-SiC(0001), with two interfaces", "formula": "Al20Nd20C120H24O72Si120", "method": "Quenched from the melt with the learned potential PET-MAD, and partly relaxed in r²SCAN (our DFT code) with the channel's inner planes held. The barriers use this stack's line-up, HSE06 edges for the channel, and dielectric-dependent PBE0 edges for the vibrating glass. The channel is two mirrored halves, whose backs are capped with hydrogen and face each other across a gap.", "check_against_measurements": {"summary": "Barriers for holes were compared with 18 photoemission values from three groups, mostly of simple oxides on GaN. A change of insulator within one group's values was 0.63 eV off, against 1.03 eV for predicting no change, but among the metal oxides alone it was hardly better than predicting no change. Barriers for electrons failed the same check (1.6 eV off, no better than no change), and oxynitrides, the interface's own dipole and the other properties are unchecked.", "properties": {"barrier for holes": {"bar": "missed, with an error in a change of 0.63 eV, where 0.5 was allowed and predicting no change gives 1.03", "least_change_taken_as_resolved": "0.65 eV"}}, "failed": {"barrier for electrons": "an error in a change of 1.63 eV, against a bar of 0.50 and 1.60 for predicting no change"}}, "known_limit": "Against 12 measured cases on GaN and SiC, ten of this method's conduction edges were within about 0.8 eV, as often high as low. MgO's was about 3 eV too low, and that of an oxide of Al and Ti 1.5 eV too high. So a change in the barrier for electrons between insulators was no better than predicting none. Where our DFT code holds a lanthanide's 4f shell in the core, it uses pslibrary's PAW files with an added f projector. That projector was set by agreement with VASP, so a repeat in VASP isn't wholly independent.", "caveats": ["The learned potential treated Nd as La. DFT has Nd with its 4f shell in the core, so the edges leave out any 4f levels.", "By our own rule, a cell is partly crystallised if its cations' strongest Bragg peak is over half a perfect crystal's. Glassy ones have 0.15 to 0.4 of it, and some lie between.", "The hybrid's gaps of these glasses can miss those of real films by about 2 eV either way. Silica's is 9.9 eV against a measured 8.9 (Afanas'ev and Stesmans, 2000), and MgO's barriers on GaN are 2.3 eV for holes and 0.1 for electrons, against a measured 1.2 and 2.8 (Supardan and colleagues, 2019)."], "against_photoemission": "This very pair wasn't compared. In the check's Al₂O₃ on 4H-SiC, the insulator's conduction edge over the channel's valence edge is 0.82 eV below one group's measured value, and the barrier for holes is 0.71 eV above one group's measured value. In the check's Al₂Hf₂O₇ on 4H-SiC, the insulator's conduction edge over the channel's valence edge is 0.24 eV below one group's measured value, and the barrier for holes is 1.01 eV above one group's measured value. This design may miss by another amount.", "quench_ps": 14.1, "partly_crystallised": false, "strongest_bragg_peak_of_the_cations": 0.233, "barriers_ev": {"electrons": 0.53, "holes": 2.42}, "r2scan_gap_at_one_k_point_ev": 2.429, "largest_force_left_ev_angstrom": 0.286, "structure_from_learned_potential": {"lattice_angstrom": [[9.228, 5.328, 0.0], [-9.228, 5.328, 0.0], [0.0, 0.0, 45.541]], "sites_fractional": [["Si", 0.0004, 0.5041, 0.6019], ["Si", 0.1648, 0.8359, 0.6038], ["Si", 0.9977, 0.9998, 0.6035], ["Si", 0.1634, 0.3382, 0.6033], ["Si", 0.3355, 0.6761, 0.6038], ["Si", 0.3408, 0.1708, 0.6022], ["Si", 0.5025, 0.4991, 0.6021], ["Si", 0.6664, 0.8316, 0.6025], ["Si", 0.5123, 0.0114, 0.6023], ["Si", 0.671, 0.3409, 0.5986], ["Si", 0.8321, 0.6675, 0.6012], ["Si", 0.8339, 0.1696, 0.5991], ["C", 0.1678, 0.6712, 0.589], ["C", 0.3369, 0.0018, 0.5897], ["C", 0.1686, 0.1698, 0.5907], ["C", 0.3343, 0.5041, 0.5904], ["C", 0.5033, 0.8392, 0.5889], ["C", 0.5012, 0.3354, 0.5868], ["C", 0.665, 0.6663, 0.5877], ["C", 0.8335, 0.0002, 0.5884], ["C", 0.6703, 0.1733, 0.5861], ["C", 0.837, 0.505, 0.5868], ["C", 0.0006, 0.8368, 0.5886], ["C", 0.0016, 0.3371, 0.5874], ["Si", 0.1671, 0.6678, 0.5471], ["Si", 0.3338, 0.9997, 0.5472], ["Si", 0.1668, 0.1672, 0.5474], ["Si", 0.3333, 0.5009, 0.5474], ["Si", 0.5003, 0.8342, 0.547], ["Si", 0.4998, 0.3337, 0.5458], ["Si", 0.6659, 0.6665, 0.5465], ["Si", 0.8332, 0.9993, 0.5466], ["Si", 0.6668, 0.1672, 0.5454], ["Si", 0.8343, 0.501, 0.5459], ["Si", 0.0003, 0.8341, 0.5469], ["Si", 0.0008, 0.3344, 0.5462], ["C", 0.1667, 0.5, 0.5328], ["C", 0.3333, 0.8333, 0.5328], ["C", 0.1667, 1.0, 0.5328], ["C", 0.3333, 0.3333, 0.5328], ["C", 0.5, 0.6667, 0.5328], ["C", 0.5, 0.1667, 0.5328], ["C", 0.6667, 0.5, 0.5328], ["C", 0.8333, 0.8333, 0.5328], ["C", 0.6667, 1.0, 0.5328], ["C", 0.8333, 0.3333, 0.5328], ["C", 0.0, 0.6667, 0.5328], ["C", 0.0, 0.1667, 0.5328], ["Si", 0.1667, 0.5, 0.4912], ["Si", 0.3333, 0.8333, 0.4912], ["Si", 0.1667, 1.0, 0.4912], ["Si", 0.3333, 0.3333, 0.4912], ["Si", 0.5, 0.6667, 0.4912], ["Si", 0.5, 0.1667, 0.4912], ["Si", 0.6667, 0.5, 0.4912], ["Si", 0.8333, 0.8333, 0.4912], ["Si", 0.6667, 1.0, 0.4912], ["Si", 0.8333, 0.3333, 0.4912], ["Si", 0.0, 0.6667, 0.4912], ["Si", 0.0, 0.1667, 0.4912], ["C", 0.1667, 0.6667, 0.4773], ["C", 0.3333, 0.0, 0.4773], ["C", 0.1667, 0.1667, 0.4773], ["C", 0.3333, 0.5, 0.4773], ["C", 0.5, 0.8333, 0.4773], ["C", 0.5, 0.3333, 0.4773], ["C", 0.6667, 0.6667, 0.4773], ["C", 0.8333, 0.0, 0.4773], ["C", 0.6667, 0.1667, 0.4773], ["C", 0.8333, 0.5, 0.4773], ["C", 0.0, 0.8333, 0.4773], ["C", 0.0, 0.3333, 0.4773], ["Si", 0.1667, 0.6667, 0.4359], ["Si", 0.3333, 0.0, 0.4359], ["Si", 0.1667, 0.1667, 0.4359], ["Si", 0.3333, 0.5, 0.4359], ["Si", 0.5, 0.8333, 0.4359], ["Si", 0.5, 0.3333, 0.4359], ["Si", 0.6667, 0.6667, 0.4359], ["Si", 0.8333, 0.0, 0.4359], ["Si", 0.6667, 0.1667, 0.4359], ["Si", 0.8333, 0.5, 0.4359], ["Si", 0.0, 0.8333, 0.4359], ["Si", 0.0, 0.3333, 0.4359], ["C", 1.0, 0.5, 0.4222], ["C", 0.1667, 0.8333, 0.4222], ["C", 0.0, 0.0, 0.4222], ["C", 0.1667, 0.3333, 0.4222], ["C", 0.3333, 0.6667, 0.4222], ["C", 0.3333, 0.1667, 0.4222], ["C", 0.5, 0.5, 0.4222], ["C", 0.6667, 0.8333, 0.4222], ["C", 0.5, 1.0, 0.4222], ["C", 0.6667, 0.3333, 0.4222], ["C", 0.8333, 0.6667, 0.4222], ["C", 0.8333, 0.1667, 0.4222], ["Si", 1.0, 0.5, 0.3806], ["Si", 0.1667, 0.8333, 0.3806], ["Si", 0.0, 0.0, 0.3806], ["Si", 0.1667, 0.3333, 0.3806], ["Si", 0.3333, 0.6667, 0.3806], ["Si", 0.3333, 0.1667, 0.3806], ["Si", 0.5, 0.5, 0.3806], ["Si", 0.6667, 0.8333, 0.3806], ["Si", 0.5, 1.0, 0.3806], ["Si", 0.6667, 0.3333, 0.3806], ["Si", 0.8333, 0.6667, 0.3806], ["Si", 0.8333, 0.1667, 0.3806], ["C", 0.1667, 0.6667, 0.3667], ["C", 0.3333, 0.0, 0.3667], ["C", 0.1667, 0.1667, 0.3667], ["C", 0.3333, 0.5, 0.3667], ["C", 0.5, 0.8333, 0.3667], ["C", 0.5, 0.3333, 0.3667], ["C", 0.6667, 0.6667, 0.3667], ["C", 0.8333, 0.0, 0.3667], ["C", 0.6667, 0.1667, 0.3667], ["C", 0.8333, 0.5, 0.3667], ["C", 0.0, 0.8333, 0.3667], ["C", 0.0, 0.3333, 0.3667], ["H", 0.1667, 0.6667, 0.3433], ["H", 0.3333, 0.0, 0.3433], ["H", 0.1667, 0.1667, 0.3433], ["H", 0.3333, 0.5, 0.3433], ["H", 0.5, 0.8333, 0.3433], ["H", 0.5, 0.3333, 0.3433], ["H", 0.6667, 0.6667, 0.3433], ["H", 0.8333, 0.0, 0.3433], ["H", 0.6667, 0.1667, 0.3433], ["H", 0.8333, 0.5, 0.3433], ["H", 0.0, 0.8333, 0.3433], ["H", 0.0, 0.3333, 0.3433], ["Si", 0.9997, 0.4999, 0.0008], ["Si", 0.1621, 0.8291, 0.9994], ["Si", 0.9949, 0.0028, 0.9992], ["Si", 0.1666, 0.3362, 0.9985], ["Si", 0.3404, 0.6682, 0.0004], ["Si", 0.3293, 0.1626, 0.9989], ["Si", 0.5014, 0.4994, 0.0002], ["Si", 0.6692, 0.8357, 0.0035], ["Si", 0.4979, 0.9945, 0.9987], ["Si", 0.666, 0.3338, 0.9996], ["Si", 0.8305, 0.6641, 0.0014], ["Si", 0.8341, 0.1748, 0.001], ["C", 0.1692, 0.6664, 0.013], ["C", 0.3307, 0.9963, 0.0126], ["C", 0.1651, 0.1677, 0.0126], ["C", 0.335, 0.4994, 0.0133], ["C", 0.5012, 0.8342, 0.0151], ["C", 0.498, 0.3313, 0.0127], ["C", 0.6659, 0.6653, 0.0149], ["C", 0.8334, 0.006, 0.0144], ["C", 0.6625, 0.166, 0.0132], ["C", 0.8323, 0.4983, 0.0145], ["C", 0.9977, 0.8345, 0.0132], ["C", 0.0023, 0.3364, 0.0143], ["Si", 0.1674, 0.6668, 0.0551], ["Si", 0.3327, 0.9992, 0.0547], ["Si", 0.1665, 0.167, 0.0547], ["Si", 0.3335, 0.4996, 0.0551], ["Si", 0.4997, 0.8337, 0.0559], ["Si", 0.4995, 0.3328, 0.055], ["Si", 0.6663, 0.6659, 0.056], ["Si", 0.8339, 0.0016, 0.0557], ["Si", 0.6656, 0.1665, 0.055], ["Si", 0.8329, 0.4993, 0.0557], ["Si", 0.9999, 0.834, 0.0551], ["Si", 0.0008, 0.3339, 0.0555], ["C", 0.1667, 0.5, 0.069], ["C", 0.3333, 0.8333, 0.069], ["C", 0.1667, 1.0, 0.069], ["C", 0.3333, 0.3333, 0.069], ["C", 0.5, 0.6667, 0.069], ["C", 0.5, 0.1667, 0.069], ["C", 0.6667, 0.5, 0.069], ["C", 0.8333, 0.8333, 0.069], ["C", 0.6667, 1.0, 0.069], ["C", 0.8333, 0.3333, 0.069], ["C", 0.0, 0.6667, 0.069], ["C", 0.0, 0.1667, 0.069], ["Si", 0.1667, 0.5, 0.1106], ["Si", 0.3333, 0.8333, 0.1106], ["Si", 0.1667, 1.0, 0.1106], ["Si", 0.3333, 0.3333, 0.1106], ["Si", 0.5, 0.6667, 0.1106], ["Si", 0.5, 0.1667, 0.1106], ["Si", 0.6667, 0.5, 0.1106], ["Si", 0.8333, 0.8333, 0.1106], ["Si", 0.6667, 1.0, 0.1106], ["Si", 0.8333, 0.3333, 0.1106], ["Si", 0.0, 0.6667, 0.1106], ["Si", 0.0, 0.1667, 0.1106], ["C", 0.1667, 0.6667, 0.1244], ["C", 0.3333, 0.0, 0.1244], ["C", 0.1667, 0.1667, 0.1244], ["C", 0.3333, 0.5, 0.1244], ["C", 0.5, 0.8333, 0.1244], ["C", 0.5, 0.3333, 0.1244], ["C", 0.6667, 0.6667, 0.1244], ["C", 0.8333, 0.0, 0.1244], ["C", 0.6667, 0.1667, 0.1244], ["C", 0.8333, 0.5, 0.1244], ["C", 0.0, 0.8333, 0.1244], ["C", 0.0, 0.3333, 0.1244], ["Si", 0.1667, 0.6667, 0.1659], ["Si", 0.3333, 0.0, 0.1659], ["Si", 0.1667, 0.1667, 0.1659], ["Si", 0.3333, 0.5, 0.1659], ["Si", 0.5, 0.8333, 0.1659], ["Si", 0.5, 0.3333, 0.1659], ["Si", 0.6667, 0.6667, 0.1659], ["Si", 0.8333, 0.0, 0.1659], ["Si", 0.6667, 0.1667, 0.1659], ["Si", 0.8333, 0.5, 0.1659], ["Si", 0.0, 0.8333, 0.1659], ["Si", 0.0, 0.3333, 0.1659], ["C", 1.0, 0.5, 0.1796], ["C", 0.1667, 0.8333, 0.1796], ["C", 0.0, 0.0, 0.1796], ["C", 0.1667, 0.3333, 0.1796], ["C", 0.3333, 0.6667, 0.1796], ["C", 0.3333, 0.1667, 0.1796], ["C", 0.5, 0.5, 0.1796], ["C", 0.6667, 0.8333, 0.1796], ["C", 0.5, 1.0, 0.1796], ["C", 0.6667, 0.3333, 0.1796], ["C", 0.8333, 0.6667, 0.1796], ["C", 0.8333, 0.1667, 0.1796], ["Si", 1.0, 0.5, 0.2211], ["Si", 0.1667, 0.8333, 0.2211], ["Si", 0.0, 0.0, 0.2211], ["Si", 0.1667, 0.3333, 0.2211], ["Si", 0.3333, 0.6667, 0.2211], ["Si", 0.3333, 0.1667, 0.2211], ["Si", 0.5, 0.5, 0.2211], ["Si", 0.6667, 0.8333, 0.2211], ["Si", 0.5, 1.0, 0.2211], ["Si", 0.6667, 0.3333, 0.2211], ["Si", 0.8333, 0.6667, 0.2211], ["Si", 0.8333, 0.1667, 0.2211], ["C", 0.1667, 0.6667, 0.235], ["C", 0.3333, 0.0, 0.235], ["C", 0.1667, 0.1667, 0.235], ["C", 0.3333, 0.5, 0.235], ["C", 0.5, 0.8333, 0.235], ["C", 0.5, 0.3333, 0.235], ["C", 0.6667, 0.6667, 0.235], ["C", 0.8333, 0.0, 0.235], ["C", 0.6667, 0.1667, 0.235], ["C", 0.8333, 0.5, 0.235], ["C", 0.0, 0.8333, 0.235], ["C", 0.0, 0.3333, 0.235], ["H", 0.1667, 0.6667, 0.2585], ["H", 0.3333, 0.0, 0.2585], ["H", 0.1667, 0.1667, 0.2585], ["H", 0.3333, 0.5, 0.2585], ["H", 0.5, 0.8333, 0.2585], ["H", 0.5, 0.3333, 0.2585], ["H", 0.6667, 0.6667, 0.2585], ["H", 0.8333, 0.0, 0.2585], ["H", 0.6667, 0.1667, 0.2585], ["H", 0.8333, 0.5, 0.2585], ["H", 0.0, 0.8333, 0.2585], ["H", 0.0, 0.3333, 0.2585], ["O", 0.559, 0.8826, 0.6897], ["Al", 0.1504, 0.4068, 0.9283], ["O", 0.5192, 0.7805, 0.9187], ["O", 0.8658, 0.2772, 0.6819], ["O", 0.2671, 0.1013, 0.8837], ["Nd", 0.4815, 0.137, 0.9262], ["O", 0.0148, 0.1624, 0.763], ["O", 0.1378, 0.8048, 0.9633], ["O", 0.5061, 0.4777, 0.6382], ["Nd", 0.5538, 0.1206, 0.7932], ["O", 0.0901, 0.1726, 0.8465], ["O", 0.883, 0.9387, 0.8954], ["Nd", 0.935, 0.7548, 0.676], ["O", 0.4556, 0.0928, 0.7456], ["Al", 0.6382, 0.4523, 0.7803], ["O", 0.2288, 0.593, 0.9164], ["O", 0.9583, 0.5873, 0.7021], ["Al", 0.8305, 0.0931, 0.7694], ["Al", 0.6692, 0.4918, 0.9372], ["O", 0.2681, 0.9995, 0.809], ["O", 0.9879, 0.025, 0.7043], ["O", 0.5931, 0.2422, 0.6843], ["Nd", 0.1711, 0.8105, 0.7735], ["O", 0.2848, 0.6618, 0.855], ["Al", 0.0347, 0.3988, 0.6619], ["O", 0.8514, 0.8524, 0.8138], ["O", 0.0454, 0.6545, 0.8108], ["Nd", 0.1332, 0.0055, 0.929], ["O", 0.8238, 0.1741, 0.6349], ["Nd", 0.4205, 0.5804, 0.8833], ["O", 0.9783, 0.3497, 0.9138], ["O", 0.9986, 0.7639, 0.9139], ["Al", 0.1207, 0.6023, 0.7134], ["O", 0.4179, 0.3502, 0.6907], ["Al", 0.8385, 0.7551, 0.899], ["O", 0.1642, 0.4907, 0.6906], ["O", 0.1658, 0.3482, 0.963], ["Nd", 0.0195, 0.5456, 0.8798], ["O", 0.7318, 0.1393, 0.7461], ["O", 0.8417, 0.4988, 0.9219], ["O", 0.1579, 0.8406, 0.6399], ["Al", 0.7054, 0.2235, 0.6559], ["O", 0.2495, 0.1903, 0.7428], ["Al", 0.7509, 0.6958, 0.8353], ["O", 0.5657, 0.3951, 0.7408], ["Nd", 0.249, 0.2131, 0.8031], ["O", 0.4073, 0.8436, 0.787], ["Nd", 0.5188, 0.8854, 0.7383], ["Nd", 0.3018, 0.9242, 0.8559], ["Al", 0.9748, 0.6515, 0.9459], ["O", 0.2973, 0.4432, 0.7885], ["O", 0.5231, 0.5153, 0.9633], ["O", 0.664, 0.8198, 0.6384], ["Nd", 0.398, 0.6541, 0.8118], ["O", 0.9883, 0.5024, 0.9644], ["O", 0.7044, 0.1832, 0.9162], ["Al", 0.5188, 0.3324, 0.6595], ["O", 0.8249, 0.646, 0.9653], ["O", 0.5229, 0.1065, 0.8485], ["Nd", 0.7872, 0.3586, 0.726], ["O", 0.3734, 0.6774, 0.9647], ["O", 0.8389, 0.2013, 0.9655], ["O", 0.3231, 0.1499, 0.9631], ["O", 0.7767, 0.4004, 0.7798], ["O", 0.6709, 0.343, 0.9627], ["Al", 0.8262, 0.8166, 0.775], ["Al", 0.0609, 0.0549, 0.7399], ["O", 0.597, 0.7089, 0.8445], ["Nd", 0.185, 0.172, 0.6716], ["O", 0.2673, 0.7759, 0.7192], ["O", 0.3652, 0.1834, 0.6386], ["O", 0.8232, 0.6577, 0.6363], ["O", 0.8526, 0.4061, 0.8451], ["O", 0.3238, 0.8913, 0.9102], ["Al", 0.6037, 0.5777, 0.7302], ["O", 0.3818, 0.3748, 0.8521], ["Al", 0.2338, 0.2408, 0.8725], ["O", 0.6991, 0.6344, 0.7653], ["Al", 0.875, 0.5009, 0.8117], ["O", 0.9779, 0.0065, 0.9635], ["O", 0.5484, 0.0465, 0.6382], ["Al", 0.5563, 0.6839, 0.9468], ["O", 0.7404, 0.9055, 0.761], ["Nd", 0.7922, 0.9972, 0.6728], ["O", 0.6759, 0.832, 0.9678], ["O", 0.783, 0.1086, 0.8056], ["Al", 0.4085, 0.2037, 0.7231], ["Al", 0.8382, 0.3373, 0.9387], ["O", 0.4572, 0.6122, 0.7301], ["O", 0.8216, 0.6618, 0.8668], ["Nd", 0.6, 0.3519, 0.8583], ["Nd", 0.7666, 0.0143, 0.9309], ["O", 0.5552, 0.3729, 0.9085], ["O", 0.2285, 0.3393, 0.9028], ["O", 0.9947, 0.4983, 0.6375], ["O", 0.7258, 0.5426, 0.8163], ["Nd", 0.4674, 0.628, 0.6727], ["O", 0.4948, 0.977, 0.9629], ["O", 0.0751, 0.5108, 0.7472], ["O", 0.2844, 0.0592, 0.6971], ["O", 0.1416, 0.339, 0.6401], ["Nd", 0.3569, 0.9228, 0.6721], ["Nd", 0.2226, 0.4111, 0.7414], ["O", 0.676, 0.6569, 0.9203], ["O", 0.9892, 0.998, 0.64], ["O", 0.7008, 0.6666, 0.6987], ["O", 0.0005, 0.8887, 0.7587], ["Nd", 0.8511, 0.0402, 0.8449], ["Al", 0.3541, 0.7718, 0.9322], ["O", 0.4977, 0.3057, 0.8004], ["O", 0.6681, 0.3434, 0.6351], ["O", 0.3425, 0.6934, 0.6395]]}, "structure_after_r2scan": {"lattice_angstrom": [[9.228, 5.328, 0.0], [-9.228, 5.328, 0.0], [0.0, 0.0, 45.541]], "sites_fractional": [["Si", 0.0001, 0.5001, 0.6021], ["Si", 0.1643, 0.8339, 0.6041], ["Si", 0.9971, 0.9974, 0.6035], ["Si", 0.1626, 0.3334, 0.6037], ["Si", 0.3353, 0.6732, 0.6041], ["Si", 0.3403, 0.1697, 0.6018], ["Si", 0.5026, 0.4976, 0.6022], ["Si", 0.6654, 0.829, 0.6026], ["Si", 0.5089, 0.0084, 0.6026], ["Si", 0.6702, 0.3382, 0.5988], ["Si", 0.8324, 0.6648, 0.6014], ["Si", 0.8314, 0.1661, 0.5994], ["C", 0.1673, 0.6688, 0.5894], ["C", 0.3352, 0.9999, 0.5896], ["C", 0.1679, 0.1672, 0.5905], ["C", 0.3334, 0.5013, 0.5907], ["C", 0.5023, 0.8371, 0.5891], ["C", 0.5015, 0.3343, 0.5868], ["C", 0.6654, 0.6647, 0.5878], ["C", 0.8327, 0.9981, 0.5884], ["C", 0.6684, 0.1704, 0.5863], ["C", 0.8367, 0.502, 0.587], ["C", 0.0002, 0.8344, 0.5887], ["C", 0.0005, 0.3333, 0.5878], ["Si", 0.1669, 0.6674, 0.5473], ["Si", 0.3335, 0.9993, 0.5473], ["Si", 0.1666, 0.1666, 0.5474], ["Si", 0.3331, 0.5003, 0.5476], ["Si", 0.5002, 0.834, 0.5472], ["Si", 0.5001, 0.3336, 0.5459], ["Si", 0.6661, 0.6662, 0.5466], ["Si", 0.8331, 0.9989, 0.5467], ["Si", 0.6665, 0.1669, 0.5457], ["Si", 0.8344, 0.5006, 0.5461], ["Si", 0.0002, 0.8336, 0.5471], ["Si", 0.0005, 0.3336, 0.5465], ["C", 0.1667, 0.5, 0.5328], ["C", 0.3333, 0.8333, 0.5328], ["C", 0.1667, 1.0, 0.5328], ["C", 0.3333, 0.3333, 0.5328], ["C", 0.5, 0.6667, 0.5328], ["C", 0.5, 0.1667, 0.5328], ["C", 0.6667, 0.5, 0.5328], ["C", 0.8333, 0.8333, 0.5328], ["C", 0.6667, 1.0, 0.5328], ["C", 0.8333, 0.3333, 0.5328], ["C", 0.0, 0.6667, 0.5328], ["C", 0.0, 0.1667, 0.5328], ["Si", 0.1667, 0.5, 0.4912], ["Si", 0.3333, 0.8333, 0.4912], ["Si", 0.1667, 1.0, 0.4912], ["Si", 0.3333, 0.3333, 0.4912], ["Si", 0.5, 0.6667, 0.4912], ["Si", 0.5, 0.1667, 0.4912], ["Si", 0.6667, 0.5, 0.4912], ["Si", 0.8333, 0.8333, 0.4912], ["Si", 0.6667, 1.0, 0.4912], ["Si", 0.8333, 0.3333, 0.4912], ["Si", 0.0, 0.6667, 0.4912], ["Si", 0.0, 0.1667, 0.4912], ["C", 0.1667, 0.6667, 0.4773], ["C", 0.3333, 0.0, 0.4773], ["C", 0.1667, 0.1667, 0.4773], ["C", 0.3333, 0.5, 0.4773], ["C", 0.5, 0.8333, 0.4773], ["C", 0.5, 0.3333, 0.4773], ["C", 0.6667, 0.6667, 0.4773], ["C", 0.8333, 0.0, 0.4773], ["C", 0.6667, 0.1667, 0.4773], ["C", 0.8333, 0.5, 0.4773], ["C", 0.0, 0.8333, 0.4773], ["C", 0.0, 0.3333, 0.4773], ["Si", 0.1667, 0.6667, 0.4359], ["Si", 0.3333, 0.0, 0.4359], ["Si", 0.1667, 0.1667, 0.4359], ["Si", 0.3333, 0.5, 0.4359], ["Si", 0.5, 0.8333, 0.4359], ["Si", 0.5, 0.3333, 0.4359], ["Si", 0.6667, 0.6667, 0.4359], ["Si", 0.8333, 0.0, 0.4359], ["Si", 0.6667, 0.1667, 0.4359], ["Si", 0.8333, 0.5, 0.4359], ["Si", 0.0, 0.8333, 0.4359], ["Si", 0.0, 0.3333, 0.4359], ["C", 1.0, 0.5, 0.4222], ["C", 0.1667, 0.8333, 0.4222], ["C", 0.0, 0.0, 0.4222], ["C", 0.1667, 0.3333, 0.4222], ["C", 0.3333, 0.6667, 0.4222], ["C", 0.3333, 0.1667, 0.4222], ["C", 0.5, 0.5, 0.4222], ["C", 0.6667, 0.8333, 0.4222], ["C", 0.5, 1.0, 0.4222], ["C", 0.6667, 0.3333, 0.4222], ["C", 0.8333, 0.6667, 0.4222], ["C", 0.8333, 0.1667, 0.4222], ["Si", 1.0, 0.5, 0.3806], ["Si", 0.1667, 0.8333, 0.3806], ["Si", 0.0, 0.0, 0.3806], ["Si", 0.1667, 0.3333, 0.3806], ["Si", 0.3333, 0.6667, 0.3806], ["Si", 0.3333, 0.1667, 0.3806], ["Si", 0.5, 0.5, 0.3806], ["Si", 0.6667, 0.8333, 0.3806], ["Si", 0.5, 1.0, 0.3806], ["Si", 0.6667, 0.3333, 0.3806], ["Si", 0.8333, 0.6667, 0.3806], ["Si", 0.8333, 0.1667, 0.3806], ["C", 0.1667, 0.6667, 0.3667], ["C", 0.3333, 0.0, 0.3667], ["C", 0.1667, 0.1667, 0.3667], ["C", 0.3333, 0.5, 0.3667], ["C", 0.5, 0.8333, 0.3667], ["C", 0.5, 0.3333, 0.3667], ["C", 0.6667, 0.6667, 0.3667], ["C", 0.8333, 0.0, 0.3667], ["C", 0.6667, 0.1667, 0.3667], ["C", 0.8333, 0.5, 0.3667], ["C", 0.0, 0.8333, 0.3667], ["C", 0.0, 0.3333, 0.3667], ["H", 0.1667, 0.6667, 0.3433], ["H", 0.3333, 0.0, 0.3433], ["H", 0.1667, 0.1667, 0.3433], ["H", 0.3333, 0.5, 0.3433], ["H", 0.5, 0.8333, 0.3433], ["H", 0.5, 0.3333, 0.3433], ["H", 0.6667, 0.6667, 0.3433], ["H", 0.8333, 0.0, 0.3433], ["H", 0.6667, 0.1667, 0.3433], ["H", 0.8333, 0.5, 0.3433], ["H", 0.0, 0.8333, 0.3433], ["H", 0.0, 0.3333, 0.3433], ["Si", 0.9991, 0.4972, 0.0006], ["Si", 0.1608, 0.8263, 0.999], ["Si", 0.9956, 0.001, 0.9981], ["Si", 0.1679, 0.3358, 0.9981], ["Si", 0.3417, 0.6662, 0.0003], ["Si", 0.3295, 0.1605, 0.998], ["Si", 0.5014, 0.4977, 0.0], ["Si", 0.6693, 0.8346, 0.0029], ["Si", 0.4955, 0.9908, 0.9981], ["Si", 0.6652, 0.3317, 0.9993], ["Si", 0.83, 0.662, 0.0009], ["Si", 0.8348, 0.1723, 0.0005], ["C", 0.1694, 0.6645, 0.0125], ["C", 0.3297, 0.9942, 0.0123], ["C", 0.1656, 0.1663, 0.0119], ["C", 0.3352, 0.4979, 0.0134], ["C", 0.5014, 0.8329, 0.015], ["C", 0.4975, 0.3293, 0.0125], ["C", 0.6664, 0.6644, 0.0146], ["C", 0.8343, 0.004, 0.0139], ["C", 0.6621, 0.1634, 0.0124], ["C", 0.832, 0.4969, 0.0143], ["C", 0.9973, 0.8326, 0.0127], ["C", 0.0024, 0.3344, 0.014], ["Si", 0.1675, 0.6664, 0.0549], ["Si", 0.3325, 0.9987, 0.0545], ["Si", 0.1664, 0.1666, 0.0542], ["Si", 0.3336, 0.4993, 0.0551], ["Si", 0.5, 0.8337, 0.0557], ["Si", 0.4992, 0.3323, 0.0547], ["Si", 0.6665, 0.6658, 0.0557], ["Si", 0.8341, 0.0014, 0.0554], ["Si", 0.6652, 0.1657, 0.0547], ["Si", 0.8328, 0.4989, 0.0555], ["Si", 0.9997, 0.8337, 0.0548], ["Si", 0.0008, 0.3336, 0.0553], ["C", 0.1667, 0.5, 0.069], ["C", 0.3333, 0.8333, 0.069], ["C", 0.1667, 1.0, 0.069], ["C", 0.3333, 0.3333, 0.069], ["C", 0.5, 0.6667, 0.069], ["C", 0.5, 0.1667, 0.069], ["C", 0.6667, 0.5, 0.069], ["C", 0.8333, 0.8333, 0.069], ["C", 0.6667, 1.0, 0.069], ["C", 0.8333, 0.3333, 0.069], ["C", 0.0, 0.6667, 0.069], ["C", 0.0, 0.1667, 0.069], ["Si", 0.1667, 0.5, 0.1106], ["Si", 0.3333, 0.8333, 0.1106], ["Si", 0.1667, 1.0, 0.1106], ["Si", 0.3333, 0.3333, 0.1106], ["Si", 0.5, 0.6667, 0.1106], ["Si", 0.5, 0.1667, 0.1106], ["Si", 0.6667, 0.5, 0.1106], ["Si", 0.8333, 0.8333, 0.1106], ["Si", 0.6667, 1.0, 0.1106], ["Si", 0.8333, 0.3333, 0.1106], ["Si", 0.0, 0.6667, 0.1106], ["Si", 0.0, 0.1667, 0.1106], ["C", 0.1667, 0.6667, 0.1244], ["C", 0.3333, 0.0, 0.1244], ["C", 0.1667, 0.1667, 0.1244], ["C", 0.3333, 0.5, 0.1244], ["C", 0.5, 0.8333, 0.1244], ["C", 0.5, 0.3333, 0.1244], ["C", 0.6667, 0.6667, 0.1244], ["C", 0.8333, 0.0, 0.1244], ["C", 0.6667, 0.1667, 0.1244], ["C", 0.8333, 0.5, 0.1244], ["C", 0.0, 0.8333, 0.1244], ["C", 0.0, 0.3333, 0.1244], ["Si", 0.1667, 0.6667, 0.1659], ["Si", 0.3333, 0.0, 0.1659], ["Si", 0.1667, 0.1667, 0.1659], ["Si", 0.3333, 0.5, 0.1659], ["Si", 0.5, 0.8333, 0.1659], ["Si", 0.5, 0.3333, 0.1659], ["Si", 0.6667, 0.6667, 0.1659], ["Si", 0.8333, 0.0, 0.1659], ["Si", 0.6667, 0.1667, 0.1659], ["Si", 0.8333, 0.5, 0.1659], ["Si", 0.0, 0.8333, 0.1659], ["Si", 0.0, 0.3333, 0.1659], ["C", 1.0, 0.5, 0.1796], ["C", 0.1667, 0.8333, 0.1796], ["C", 0.0, 0.0, 0.1796], ["C", 0.1667, 0.3333, 0.1796], ["C", 0.3333, 0.6667, 0.1796], ["C", 0.3333, 0.1667, 0.1796], ["C", 0.5, 0.5, 0.1796], ["C", 0.6667, 0.8333, 0.1796], ["C", 0.5, 1.0, 0.1796], ["C", 0.6667, 0.3333, 0.1796], ["C", 0.8333, 0.6667, 0.1796], ["C", 0.8333, 0.1667, 0.1796], ["Si", 1.0, 0.5, 0.2211], ["Si", 0.1667, 0.8333, 0.2211], ["Si", 0.0, 0.0, 0.2211], ["Si", 0.1667, 0.3333, 0.2211], ["Si", 0.3333, 0.6667, 0.2211], ["Si", 0.3333, 0.1667, 0.2211], ["Si", 0.5, 0.5, 0.2211], ["Si", 0.6667, 0.8333, 0.2211], ["Si", 0.5, 1.0, 0.2211], ["Si", 0.6667, 0.3333, 0.2211], ["Si", 0.8333, 0.6667, 0.2211], ["Si", 0.8333, 0.1667, 0.2211], ["C", 0.1667, 0.6667, 0.235], ["C", 0.3333, 0.0, 0.235], ["C", 0.1667, 0.1667, 0.235], ["C", 0.3333, 0.5, 0.235], ["C", 0.5, 0.8333, 0.235], ["C", 0.5, 0.3333, 0.235], ["C", 0.6667, 0.6667, 0.235], ["C", 0.8333, 0.0, 0.235], ["C", 0.6667, 0.1667, 0.235], ["C", 0.8333, 0.5, 0.235], ["C", 0.0, 0.8333, 0.235], ["C", 0.0, 0.3333, 0.235], ["H", 0.1667, 0.6667, 0.2585], ["H", 0.3333, 0.0, 0.2585], ["H", 0.1667, 0.1667, 0.2585], ["H", 0.3333, 0.5, 0.2585], ["H", 0.5, 0.8333, 0.2585], ["H", 0.5, 0.3333, 0.2585], ["H", 0.6667, 0.6667, 0.2585], ["H", 0.8333, 0.0, 0.2585], ["H", 0.6667, 0.1667, 0.2585], ["H", 0.8333, 0.5, 0.2585], ["H", 0.0, 0.8333, 0.2585], ["H", 0.0, 0.3333, 0.2585], ["O", 0.561, 0.8789, 0.69], ["Al", 0.1697, 0.4272, 0.9289], ["O", 0.5224, 0.7874, 0.9179], ["O", 0.8724, 0.2718, 0.6823], ["O", 0.2721, 0.1126, 0.8883], ["Nd", 0.4944, 0.1486, 0.9262], ["O", 0.0079, 0.1681, 0.7579], ["O", 0.1334, 0.7994, 0.9624], ["O", 0.5077, 0.4785, 0.6384], ["Nd", 0.5678, 0.1277, 0.7936], ["O", 0.1232, 0.1938, 0.8476], ["O", 0.8755, 0.9391, 0.8931], ["Nd", 0.9334, 0.7533, 0.6759], ["O", 0.4295, 0.086, 0.7495], ["Al", 0.6642, 0.4633, 0.7791], ["O", 0.2265, 0.6125, 0.9198], ["O", 0.9676, 0.5937, 0.7017], ["Al", 0.8285, 0.0957, 0.7691], ["Al", 0.6699, 0.4918, 0.9376], ["O", 0.2837, 0.0222, 0.8107], ["O", 0.9832, 0.006, 0.7014], ["O", 0.6031, 0.25, 0.6856], ["Nd", 0.2149, 0.8754, 0.7685], ["O", 0.2796, 0.6802, 0.8583], ["Al", 0.0439, 0.3967, 0.6624], ["O", 0.8439, 0.8555, 0.8129], ["O", 0.0926, 0.6633, 0.8007], ["Nd", 0.1383, 0.9867, 0.9296], ["O", 0.8141, 0.163, 0.6352], ["Nd", 0.4468, 0.6106, 0.8788], ["O", 0.9948, 0.3534, 0.9136], ["O", 0.987, 0.7537, 0.9104], ["Al", 0.1228, 0.595, 0.7139], ["O", 0.4183, 0.3446, 0.6904], ["Al", 0.8256, 0.7538, 0.8976], ["O", 0.1803, 0.4976, 0.6895], ["O", 0.1734, 0.3536, 0.9627], ["Nd", 0.0435, 0.554, 0.8833], ["O", 0.7083, 0.1286, 0.7489], ["O", 0.8461, 0.4927, 0.9211], ["O", 0.1611, 0.8404, 0.6404], ["Al", 0.7069, 0.2227, 0.657], ["O", 0.2414, 0.188, 0.7365], ["Al", 0.7147, 0.6916, 0.8299], ["O", 0.5792, 0.3928, 0.7402], ["Nd", 0.2951, 0.2515, 0.8079], ["O", 0.4233, 0.8608, 0.7861], ["Nd", 0.5256, 0.865, 0.7392], ["Nd", 0.3205, 0.9539, 0.8577], ["Al", 0.9721, 0.6441, 0.945], ["O", 0.2873, 0.4434, 0.7877], ["O", 0.523, 0.5136, 0.9633], ["O", 0.663, 0.8164, 0.6385], ["Nd", 0.3193, 0.6471, 0.8098], ["O", 0.9865, 0.4972, 0.9642], ["O", 0.7132, 0.1781, 0.9163], ["Al", 0.5206, 0.3315, 0.6593], ["O", 0.8248, 0.6417, 0.9645], ["O", 0.5394, 0.1285, 0.8502], ["Nd", 0.8019, 0.3582, 0.7262], ["O", 0.3799, 0.6763, 0.9646], ["O", 0.8426, 0.1957, 0.9648], ["O", 0.3251, 0.1438, 0.9621], ["O", 0.8017, 0.4129, 0.7786], ["O", 0.6682, 0.3402, 0.9624], ["Al", 0.8322, 0.8189, 0.7737], ["Al", 0.0526, 0.0545, 0.7376], ["O", 0.5471, 0.6872, 0.8322], ["Nd", 0.1891, 0.156, 0.6713], ["O", 0.2713, 0.7659, 0.7227], ["O", 0.3661, 0.1868, 0.638], ["O", 0.8257, 0.6526, 0.6364], ["O", 0.8912, 0.4541, 0.8442], ["O", 0.3259, 0.9072, 0.9116], ["Al", 0.6093, 0.5709, 0.7286], ["O", 0.4109, 0.3802, 0.8528], ["Al", 0.2622, 0.2637, 0.8753], ["O", 0.7129, 0.6384, 0.7623], ["Al", 0.9116, 0.5294, 0.8084], ["O", 0.9819, 0.0022, 0.962], ["O", 0.5374, 0.0411, 0.6389], ["Al", 0.5501, 0.6817, 0.9468], ["O", 0.7503, 0.9098, 0.759], ["Nd", 0.7944, 0.9948, 0.6711], ["O", 0.675, 0.8317, 0.9672], ["O", 0.7928, 0.1149, 0.8061], ["Al", 0.412, 0.2001, 0.7212], ["Al", 0.8482, 0.3331, 0.9378], ["O", 0.4623, 0.606, 0.7288], ["O", 0.7465, 0.6569, 0.8658], ["Nd", 0.6354, 0.3775, 0.858], ["Nd", 0.7712, 0.0089, 0.9309], ["O", 0.5679, 0.3749, 0.9076], ["O", 0.2638, 0.3893, 0.9008], ["O", 0.9955, 0.488, 0.6377], ["O", 0.7594, 0.5693, 0.8132], ["Nd", 0.474, 0.6254, 0.6726], ["O", 0.4833, 0.9664, 0.9621], ["O", 0.0517, 0.4655, 0.7419], ["O", 0.2978, 0.0485, 0.6953], ["O", 0.1411, 0.3263, 0.6408], ["Nd", 0.3559, 0.8978, 0.6717], ["Nd", 0.2247, 0.402, 0.7405], ["O", 0.6733, 0.6578, 0.9212], ["O", 0.9883, 0.9946, 0.64], ["O", 0.7005, 0.6611, 0.6965], ["O", 0.0083, 0.8977, 0.7585], ["Nd", 0.8861, 0.0497, 0.843], ["Al", 0.3639, 0.7903, 0.9339], ["O", 0.5316, 0.3249, 0.8018], ["O", 0.6672, 0.3383, 0.6353], ["O", 0.3444, 0.6901, 0.6399]]}, "definitions": "The barrier for holes is the channel's valence edge less the insulator's, and that for electrons is the insulator's conduction edge less the channel's. By our own rule, the glass's valence edge passes over one filled level for every 20 anions, which in oxides usually puts it 0.2 to 0.7 eV under the highest, and with nitrogen can put it further. Its conduction edge passes over up to as many empty levels that are spread over fewer than ten atoms.", "run_times": ["r²SCAN and HSE06 on the channel's crystal in our DFT code (8 atoms): 8 s on 16 vCPUs (Intel Xeon).", "melt, quench and vibrations of the glass with PET-MAD, 6 runs (105 atoms): 1,451 to 5,442 s each on 4 vCPUs (AMD EPYC, Intel Xeon).", "r²SCAN relaxation of the glass in our DFT code, 6 runs (105 atoms): 212 to 627 s each on 16 vCPUs (AMD EPYC, Intel Xeon).", "levels of the glass in our DFT code, once with HSE06 and twice with dielectric-dependent PBE0, 6 runs (105 atoms): 181 to 451 s each on 16 vCPUs (AMD EPYC).", "melt and quench of the insulator on the channel with PET-MAD, 10 runs (280 atoms): 834 to 1,718 s each on 16 vCPUs (AMD EPYC).", "r²SCAN relaxation of the stack in our DFT code, 10 runs (376 atoms): 220 to 692 s each on 16 vCPUs (AMD EPYC, Intel Xeon)."]}